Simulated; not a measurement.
{"series": "HfO2 with 4 X on cation sites and 2 anion vacancies, in a cell of 32 formula units, with the dopants in quasi-random arrangement 3, stress-free", "what_changes": "the element X", "about": "These values are gathered from the members' own records, and the series may have further members that aren't given here. A pair of members is compared in the methods that have both. The methods disagree on it if two put it in opposite orders, each by more than any stated margin, and it's otherwise too close to tell if one is within that margin. Signs are counted likewise. A percentage is null where the mean size is within the margin. Agreement between methods doesn't show that they're right.", "quantities": [{"quantity": "the monoclinic (P2₁/c) phase's energy over the polar phase's, in meV per formula unit", "methods_and_checks": ["DFT, from structures that the learned potential PET-MAD proposed. Each semilocal functional has its own relaxations, and any other method is a single point on those of r²SCAN+rVV10. The nearest checks against measurements follow, for r²SCAN+rVV10. The tetragonal phase's energy over the monoclinic's at 0 K, against the heats of that change in hot HfO2 and ZrO2: 28% too high on 2 values (mark 30%); the change is 98% off. This missed our marks. Whether the dopants with which one lab found a high remanent polarisation (Y, La, Sr, Ba, Nd, Sm and Er) favour polar over monoclinic HfO2, at 6.25%, more than those with a low one (Al, Ga, In, Mg, Co and Ni): 42 of 42 pairs go the right way. This met our marks. The order within either group wasn't tested. Which way HfO2's phases move with more Y, Sr, Ba, Mg or Ce, against experiment: 5 of 6 go the right way. This met our marks. The wrong one is Mg's."], "members": [{"member": "Al", "r²SCAN": -50.8, "PBEsol": -55.2, "LDA": -49.3, "HSE06": -58.1}, {"member": "Y", "r²SCAN": -36.5, "PBEsol": -37.7, "LDA": -26.6, "HSE06": -47.3}, {"member": "La", "r²SCAN": -23.9, "PBEsol": -23.5, "LDA": -14.6, "HSE06": -27.1}]}, {"quantity": "the tetragonal (P4₂/nmc) phase's energy over the polar phase's, in meV per formula unit", "methods_and_checks": ["DFT, from structures that the learned potential PET-MAD proposed. Each semilocal functional has its own relaxations, and any other method is a single point on those of r²SCAN+rVV10. The nearest checks against measurements follow, for r²SCAN+rVV10. The tetragonal phase's energy over the monoclinic's at 0 K, against the heats of that change in hot HfO2 and ZrO2: 28% too high on 2 values (mark 30%); the change is 98% off. This missed our marks. Whether the dopants with which one lab found a high remanent polarisation (Y, La, Sr, Ba, Nd, Sm and Er) favour polar over monoclinic HfO2, at 6.25%, more than those with a low one (Al, Ga, In, Mg, Co and Ni): 42 of 42 pairs go the right way. This met our marks. The order within either group wasn't tested. Which way HfO2's phases move with more Y, Sr, Ba, Mg or Ce, against experiment: 5 of 6 go the right way. This met our marks. The wrong one is Mg's."], "members": [{"member": "Al", "note": "Its own record lists a doubt. The cell that is listed as tetragonal is so only on average. It has distorted with the cell's own period, and only 48% of the Hf and Zr that could have eight bonds keep them. An undistorted tetragonal phase would lie higher.", "r²SCAN": -18.4, "PBEsol": -20.0, "LDA": -25.8, "HSE06": -22.8}, {"member": "Y", "r²SCAN": -2.7, "PBEsol": -9.5, "LDA": -26.2, "HSE06": -7.8}, {"member": "La", "note": "Its own record lists a doubt. The cell that is listed as tetragonal is so only on average. It has distorted with the cell's own period, and only 38% of the Hf and Zr that could have eight bonds keep them. An undistorted tetragonal phase would lie higher.", "r²SCAN": -31.9, "PBEsol": -35.4, "LDA": -43.9, "HSE06": -34.2}]}, {"quantity": "the polar phase's gap, in eV", "methods_and_checks": ["DFT, from structures that the learned potential PET-MAD proposed. Each semilocal functional has its own relaxations, and any other method is a single point on those of r²SCAN+rVV10. The gap counts a defect's level. The nearest checks against measurements follow. The HSE06 gap, against a film of Hf0.5Zr0.5O2: 6% too high on 1 value (mark 10%). This met our marks."], "members": [{"member": "Al", "r²SCAN+rVV10": 4.72, "r²SCAN": 4.79, "PBEsol": 4.16, "LDA": 4.13, "HSE06": 5.85}, {"member": "Y", "r²SCAN+rVV10": 4.27, "r²SCAN": 4.32, "PBEsol": 3.77, "LDA": 3.75, "HSE06": 5.36}, {"member": "La", "r²SCAN+rVV10": 4.08, "r²SCAN": 4.12, "PBEsol": 3.62, "LDA": 3.61, "HSE06": 5.21}], "agreement": {"margin": 0.03, "all methods": {"on_each_member's_sign": {"agree": 3, "disagree": 0}, "on_each_pair's_order": {"agree": 3, "disagree": 0}}, "r²SCAN against r²SCAN+rVV10": {"on_each_member's_sign": {"agree": 3, "disagree": 0}, "on_each_pair's_order": {"agree": 3, "disagree": 0}, "mean_difference": 0.0533, "mean_absolute_difference_as_percent_of_the_mean_size": 1.2, "mean_absolute_difference_in_changes_between_members_as_percent_of_their_mean_size": 4.7}, "PBEsol against r²SCAN+rVV10": {"on_each_member's_sign": {"agree": 3, "disagree": 0}, "on_each_pair's_order": {"agree": 3, "disagree": 0}, "mean_difference": -0.507, "mean_absolute_difference_as_percent_of_the_mean_size": 11.6, "mean_absolute_difference_in_changes_between_members_as_percent_of_their_mean_size": 15.6}, "LDA against r²SCAN+rVV10": {"on_each_member's_sign": {"agree": 3, "disagree": 0}, "on_each_pair's_order": {"agree": 3, "disagree": 0}, "mean_difference": -0.527, "mean_absolute_difference_as_percent_of_the_mean_size": 12.1, "mean_absolute_difference_in_changes_between_members_as_percent_of_their_mean_size": 18.7}, "HSE06 against r²SCAN+rVV10": {"on_each_member's_sign": {"agree": 3, "disagree": 0}, "on_each_pair's_order": {"agree": 3, "disagree": 0}, "mean_difference": 1.12, "mean_absolute_difference_as_percent_of_the_mean_size": 25.6, "mean_absolute_difference_in_changes_between_members_as_percent_of_their_mean_size": 6.2}}}, {"quantity": "the barrier to uniform reversal across the cation planes, in meV per formula unit", "methods_and_checks": ["DFT, from structures that the learned potential PET-MAD proposed. Each semilocal functional has its own relaxations, and any other method is a single point on those of r²SCAN+rVV10. A barrier is its top over the starting state, so it leaves out the larger climb from any lower structure on the way. Barriers have no measured values. The nearest checks against measurements follow, for r²SCAN+rVV10. The steepest slope of a uniform reversal's energy against its polarisation, on the route where it's least, against the coercive fields along c of (111) HfO2 films with Ce, Y or Zr: 7.7 times as large on 5 values (mark 50%). This missed our marks. Films switch by nuclei and moving walls."], "members": [{"member": "Al", "note": "No value, as the reversed state relaxed to a structure nearer to the tetragonal phase."}, {"member": "Y", "note": "Its own record lists a doubt. In LDA, the reversed state of the route across the cation planes distorted past our own limits for counting it as that phase, or changed its variant.", "r²SCAN+rVV10": 180.8, "r²SCAN": 189.0, "PBEsol": 175.9, "HSE06": 202.9}, {"member": "La", "r²SCAN+rVV10": 179.3, "r²SCAN": 185.4, "PBEsol": 173.6, "LDA": 178.0, "HSE06": 199.4}], "agreement": {"margin": 2.0, "all methods": {"on_each_member's_sign": {"agree": 2, "disagree": 0}, "on_each_pair's_order": {"agree": 0, "disagree": 0, "too_close_to_tell": 1}}, "r²SCAN against r²SCAN+rVV10": {"on_each_member's_sign": {"agree": 2, "disagree": 0}, "on_each_pair's_order": {"agree": 0, "disagree": 0, "too_close_to_tell": 1}, "mean_difference": 7.15, "mean_absolute_difference_as_percent_of_the_mean_size": 4.0, "mean_absolute_difference_in_changes_between_members_as_percent_of_their_mean_size": null}, "PBEsol against r²SCAN+rVV10": {"on_each_member's_sign": {"agree": 2, "disagree": 0}, "on_each_pair's_order": {"agree": 0, "disagree": 0, "too_close_to_tell": 1}, "mean_difference": -5.3, "mean_absolute_difference_as_percent_of_the_mean_size": 2.9, "mean_absolute_difference_in_changes_between_members_as_percent_of_their_mean_size": null}, "HSE06 against r²SCAN+rVV10": {"on_each_member's_sign": {"agree": 2, "disagree": 0}, "on_each_pair's_order": {"agree": 0, "disagree": 0, "too_close_to_tell": 1}, "mean_absolute_difference_as_percent_of_the_mean_size": 11.7, "mean_absolute_difference_in_changes_between_members_as_percent_of_their_mean_size": null}}}, {"quantity": "the barrier on the lowest free path found, in meV per formula unit", "methods_and_checks": ["DFT, from structures that the learned potential PET-MAD proposed. Each semilocal functional has its own relaxations, and any other method is a single point on those of r²SCAN+rVV10. A barrier is its top over the starting state, so it leaves out the larger climb from any lower structure on the way. On a free path the rows of atoms needn't reverse in step, so its barrier depends on the cell's size. The main method is r²SCAN+rVV10. The other methods have only the saddle that is highest in the main one. Barriers have no measured values. The nearest checks against measurements follow, for r²SCAN+rVV10. The steepest slope of a uniform reversal's energy against its polarisation, on the route where it's least, against the coercive fields along c of (111) HfO2 films with Ce, Y or Zr: 7.7 times as large on 5 values (mark 50%). This missed our marks. Films switch by nuclei and moving walls."], "members": [{"member": "Al", "note": "No value, for a reason that its own record gives."}, {"member": "Y", "note": "Not every route had a reversed state to search towards.", "r²SCAN+rVV10": 38.9, "r²SCAN": 39.0, "PBEsol": 36.0, "LDA": 34.1, "HSE06": 35.1}, {"member": "La", "note": "Not every route had a reversed state to search towards. The free path began as the route with the layers changing roles. Its own record lists a doubt. On the route with the layers changing roles, in r²SCAN+rVV10, r²SCAN, PBEsol and LDA, an atom ends on another site than its own, as when it fills a vacancy. That hop is part of the route's energies and of the charge that it moves. ", "r²SCAN": 30.7, "PBEsol": 33.1, "LDA": 39.2, "HSE06": 31.1}]}, {"quantity": "the polarisation that reverses across the cation planes, in μC/cm²", "methods_and_checks": ["DFT, from structures that the learned potential PET-MAD proposed. Each semilocal functional has its own relaxations, and any other method is a single point on those of r²SCAN+rVV10. The nearest checks against measurements follow, for r²SCAN+rVV10. The polarisation by the tetragonal route, against spontaneous ones inferred from Y-doped HfO2 films: 12% off on 3 values (mark 20%). This met our marks. That polarisation, against √3 times the remanent one of (111) HfO2 films with Ce, Y or Zr: 2.1 times as large on 5 values (mark 20%); the changes are 46% off; 2 of 2 go the right way. This missed our marks. A remanent value counts only the part of a film that is polar and switches."], "members": [{"member": "Al", "note": "No value, as the reversed state relaxed to a structure nearer to the tetragonal phase."}, {"member": "Y", "note": "Its own record lists a doubt. In LDA, the reversed state of the route across the cation planes distorted past our own limits for counting it as that phase, or changed its variant.", "r²SCAN+rVV10": 69.1, "r²SCAN": 70.0, "PBEsol": 69.0}, {"member": "La", "r²SCAN+rVV10": 75.5, "r²SCAN": 75.5, "PBEsol": 75.5, "LDA": 77.4}], "agreement": {"margin": 0.3, "all methods": {"on_each_member's_sign": {"agree": 2, "disagree": 0}, "on_each_pair's_order": {"agree": 1, "disagree": 0}}, "r²SCAN against r²SCAN+rVV10": {"on_each_member's_sign": {"agree": 2, "disagree": 0}, "on_each_pair's_order": {"agree": 1, "disagree": 0}, "mean_difference": 0.45, "mean_absolute_difference_as_percent_of_the_mean_size": 0.6, "mean_absolute_difference_in_changes_between_members_as_percent_of_their_mean_size": 14.1}, "PBEsol against r²SCAN+rVV10": {"on_each_member's_sign": {"agree": 2, "disagree": 0}, "on_each_pair's_order": {"agree": 1, "disagree": 0}, "mean_difference": -0.05, "mean_absolute_difference_as_percent_of_the_mean_size": 0.1, "mean_absolute_difference_in_changes_between_members_as_percent_of_their_mean_size": 1.6}}}]}